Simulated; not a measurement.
{"formula": "KNdSiS4", "space_group": "P2_1", "property": "effective masses", "method": {"name": "r²SCAN+rVV10 without spin–orbit coupling or phonons, as the bare bands' conductivity masses, averaged over each edge's carriers at 300 K", "program": "Our DFT code and BoltzTraP2 26.3.1", "known_error": "We have no test with 4f electrons in the core, and in our tests against HSE06 with spin–orbit coupling, r²SCAN's mean masses were 8% off for the electrons of 12 semiconductors and 13% off for the holes of nine, which were mostly too light."}, "notes": ["A carrier's mass is the harmonic mean over directions.", "The distance to the next band is the least at one k-point, among the states within 0.1 eV of the edge.", "Real 4f levels, which are left out, can lie within the gap, and then take the place of a band edge.", "Coordinates of k are in the reciprocal axes of the conventional cell.", "The remaining notes are on the crystal's structure and ground state.", "Nd is calculated as trivalent, with its 4f electrons held in the core, so their moment and levels are left out. Its PAW file is pslibrary's, regenerated with an added f projector that was set by agreement with VASP.", "The gap in r²SCAN+rVV10 is usually too narrow, but the 4f levels that are left out, above all Pr's and Tb's, can really lie inside a wide gap, and make the real one narrower still."], "structure": {"cell": {"a": 6.492, "b": 6.613, "c": 8.55, "beta": 107.75}, "sites": [["K", "2a", 0.2238, 0, 0.4327], ["Nd", "2a", 0.2709, 0.0155, 0.9487], ["Si", "2a", 0.285, 0.4877, 0.1857], ["S", "2a", 0.0903, 0.4871, 0.3411], ["S", "2a", 0.097, 0.4501, 0.9352], ["S", "2a", 0.4817, 0.7509, 0.2188], ["S", "2a", 0.4829, 0.7507, 0.7672]], "relaxed_in": "r²SCAN+rVV10", "starting_structure": "a calculated one from the Open Quantum Materials Database"}, "values": {"electron_mass_mₑ": 1.3, "electron_masses_by_direction_mₑ": {"along b": 0.8, "at 14° from a": 1.2, "at 14° from the normal to the ab plane": 4.1}, "electron_density_of_states_mass_mₑ": 2.0, "effective_density_of_conduction_states_at_300_K_per_cm3": 7e+19, "conduction_bottom_at": "near k = (0.45, 0, −0.06)", "distance_to_the_next_conduction_band_eV": 0.5, "hole_mass_mₑ": 1.1, "hole_masses_by_direction_mₑ": {"along b": 0.4, "at 36° from c": 11, "at 36° from the normal to the bc plane": 27}, "hole_density_of_states_mass_mₑ": 4.6, "effective_density_of_valence_states_at_300_K_per_cm3": 2.4e+20, "valence_top_at": "Γ", "distance_to_the_next_valence_band_eV": 0.07}, "ground_state": {"method": "r²SCAN+rVV10", "program": "our DFT code", "energy_above_hull_meV_per_atom": 0, "magnetic_order_without_4f_moments": "none"}, "run_times": {"this_property": ["Our DFT code, r²SCAN+rVV10 single point with band energies, 6 runs (14 atoms, 24 k-points): from 21 s (bands at 53 k-points) to 80 s (bands at 278 k-points) on 16 vCPUs, summing to 3.9 min.", "Our DFT code, r²SCAN+rVV10 single point with band energies (14 atoms, 24 k-points, bands at 1 k-point): 26 s on 4 vCPUs (AMD EPYC).", "BoltzTraP2, band interpolation and Boltzmann transport (14 atoms, 6 bands, 803 irreducible k-points): 23 s on 4 vCPUs (AMD EPYC).", "Together these used 65 vCPU-minutes."]}}